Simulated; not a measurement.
{"material": "amorphous Si₇₆H₁₈C₆ at 2.363 g/cm³", "nominal_atomic_percent": {"C": 6.0, "H": 18.0, "Si": 76.0}, "how_its_cells_were_made": "Learned potentials (NEPs) cooled 6 melts of about 112 atoms (starting temperature 2100 to 2300 K) at 4.7 to 19 K/ps, at the stated density. Of several coolings of each, the amorphous one of lowest energy was annealed by the learned potential PET-MAD. The amorphous ones were 6 from NEP89. VASP, in r²SCAN+rVV10 without spin, then relaxed each glass's atoms at 0 K. Springs hindered gas molecules from forming while it was hot. The density is an input. So fast a quench leaves far more dangling bonds than a real film has, and the composition may really crystallise or unmix.", "caution": "Some of these results are doubtful; see the notes after them.", "remarks": ["Some of these results are doubtful; see the notes after them."], "cells": 5, "density": {"method": "It's an input.", "g_per_cm3": 2.36}, "pressure": {"method": "The static pressure at that density, in r²SCAN+rVV10 by our DFT code.", "known_error": "It was within 1.5 GPa of VASP's in 19 films. It depends on the quench, and isn't a prediction of a deposited film's stress.", "gpa": 4.4}, "thermal_conductivity": {"method": "Calculated by the harmonic theory of Allen and Feldman, in r²SCAN+rVV10 without spin, by our plane-wave PAW DFT code. That relaxed each cell's atoms again at its volume, to 0.003 eV/Å, and found its force constants by perturbation theory, at 500 eV and the k-point (¼, ¼, ¼). They were interpolated to 4×4×4 wavevectors, with the long-ranged forces of the Born charges. Those forces are left out in cells 1, 2, 4 and 5, where the filled and empty levels at that k-point, which may be a defect's, lie within 0.5 eV, and the levels there are smeared by 0.05 eV. A mode's diffusivity sums its couplings to the others by the heat flux, and we gave that sum's delta function a Gaussian's standard deviation of 1.1 to 1.2 meV, which is four spacings of the lower half of the modes. The modes have Bose–Einstein statistics, and the structure is frozen at every temperature. Anharmonicity, the long free paths of sound waves, any electrons' heat and a film's interfaces are left out.", "known_error": "It failed its check, and can read far too low. For 17 films of silicon nitride, silicon and carbon at room temperature, it gave a median 0.7 of the measured value, and 0.4 to 1.0 for eight in ten. It told them apart no better than one constant does. Hydrogenated silicon came out at a third of the measured value, and a bulk diamond-like carbon at under a tenth. Three carbon films read 0.8 to 1.5 at room temperature, and 0.4 to 0.9 at 100 K.", "numerical_tests": "In tests on ten networks' cells, more k-points moved the value at 300 K by 1% or less, and the Born charges' forces by up to 3%. Twice the atoms raised silicon's by 11%. VASP's force constants, with our own sum, agreed within about 1% in one cell.", "cautions": ["Some of these results are doubtful; see the notes after them."], "at_300_k_w_per_m_k": 0.646, "its_standard_error_over_the_cells": 0.02, "by_cell_at_300_k_w_per_m_k": {"1": 0.617, "2": 0.704, "3": 0.651, "4": 0.63, "5": 0.627}, "thermal_diffusivity_at_300_k_mm2_per_s": 0.352, "by_temperature_w_per_m_k": {"100 K": 0.389, "150 K": 0.507, "200 K": 0.577, "250 K": 0.619, "300 K": 0.646, "400 K": 0.676, "500 K": 0.691, "600 K": 0.7}, "notes_on_the_results": {"cautions": ["In cells 1, 2, 3 and 4, halving or doubling the Gaussian changes the value at 100 K by 11 to 15%."]}}, "minimum_thermal_conductivity": {"method": "Cahill and Pohl's formula, for comparison, with the speeds of sound from Voigt's averages of VASP's r²SCAN+rVV10 elastic constants. For those a learned potential proposed how the ions follow a strain.", "known_error": "For 17 films, the value at 300 K was a median 0.75 of the measured one, and 0.55 to 1.5 for eight in ten. It told them apart no better than one constant does.", "longitudinal_and_transverse_speeds_km_per_s": [7.63, 4.27], "at_300_k_w_per_m_k": 1.2, "at_high_temperature_w_per_m_k": 1.4}, "thermodynamics": {"method": "Our harmonic sums over the same r²SCAN+rVV10 modes of our DFT code, at constant volume.", "known_error": "They weren't checked against measurements. They leave out anharmonicity, expansion, the glass transition and the configurational entropy.", "heat_capacity_j_per_g_k": {"100 K": 0.304, "150 K": 0.473, "200 K": 0.606, "250 K": 0.704, "300 K": 0.775, "400 K": 0.869, "500 K": 0.925, "600 K": 0.962}, "vibrational_entropy_at_300_k_j_per_k_and_mole_of_atoms": 17.2, "zero_point_energy_mev_per_atom": 99.1}, "vibrations": {"method": "Our sums over the same harmonic r²SCAN+rVV10 modes and Allen–Feldman diffusivities of our DFT code, with the cells pooled. A participation ratio is 1 where all atoms share a mode's energy equally.", "known_error": "They weren't checked against measurements. In four cells of various glasses, VASP's wavenumbers agreed within about 5 cm⁻¹ (root mean square). So small a cell describes the lowest band poorly, and overstates a localised mode's participation ratio.", "columns": ["per cent of the modes", "their mean diffusivity in mm²/s", "per cent of the conductivity at 300 K", "their mean participation ratio at Γ", "per cent of the infrared intensity at Γ, by the Born charges of cell 3"], "by_wavenumber_per_cm": {"0 to 200": [27.0, 0.587, 63.0, 0.45, 8.1], "200 to 400": [22.9, 0.355, 28.2, 0.38, 12.4], "400 to 600": [30.4, 0.101, 8.5, 0.25, 13.1], "600 to 800": [7.9, 0.018, 0.3, 0.05, 36.8], "800 to 1000": [2.1, 0.004, 0.0, 0.03, 13.1], "1000 to 1200": [0.8, 0.0, 0.0, 0.03, 0.0], "1200 to 1400": [1.4, 0.003, 0.0, 0.05, 0.9], "1400 to 1600": [1.6, 0.004, 0.0, 0.04, 0.5], "2000 to 2200": [1.8, 0.002, 0.0, 0.01, 10.8], "2200 to 2400": [1.0, 0.001, 0.0, 0.01, 3.0], "2800 to 3000": [0.5, 0.003, 0.0, 0.02, 0.0], "3000 to 3200": [2.6, 0.002, 0.0, 0.03, 1.3]}}, "notes_on_the_results": {"caution": ["Some or all of this glass's cells have partly unmixed, into domains about as wide as a cell. So the values can depend on the cell's size, and needn't be a uniform glass's."], "remarks": ["One melt gave no relaxation. The relaxation stalled.", "The cells together hold free molecules, which a real film might lose: 2 C2H6, 1 CH4."]}, "run_times": ["r²SCAN+rVV10 relaxation, perturbation theory and Allen–Feldman sums in our DFT code, 4 runs (110 to 113 atoms): 648 to 1,343 s each on 16 vCPUs (AMD EPYC).", "r²SCAN+rVV10 relaxation, perturbation theory with a field and Allen–Feldman sums in our DFT code (112 atoms): 1,379 s on 16 vCPUs (AMD EPYC)."]}